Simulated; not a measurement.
{"material": "Sc₃RuC₄ on ZnO(0001)", "family": "contacts to zinc oxide and gallium oxide", "design": {"semiconductor": "ZnO", "face": "(0001)", "contact": "Sc3RuC4"}, "name": "Sc₃RuC₄ on ZnO(0001)", "semiconductor": "ZnO", "semiconductor_face": "(0001)", "contact": "Sc3RuC4", "contact_structure": "relaxed from COD 4302610", "contact_space_group": "Immm", "spin": "none, so any magnetic order is left out", "terminating_element": null, "segregated_element": null, "method": "Periodic cells of alternating semiconductor and contact, each with two interfaces and its own orientation of the contact, which takes the strain. The learned potential PET-MAD chose each cell's endings and arrangement. Our DFT code then relaxed all but the semiconductor's middle in r²SCAN (PAW, 480 eV). A barrier joins r²SCAN's Fermi level to the bulk's HSE06 band edges through the electrostatic potential in that middle, with spin–orbit coupling in the valence edge. It is the named face's, and the interface energy is the mean of that face's and the opposite one's. The interface energy is against the bulk semiconductor and the strained contact, whose strain energy is the learned potential's, at the chemical potentials given, which are in the middle of any range that is left free, and against the pure element for any added atoms. That with no reservoir has each cell at the potentials that favour it least, of those that the two crystals allow. A relaxation has settled once its forces are under 0.12 eV/Å and the next step promises under 0.03 eV, or once they are under 0.35 eV/Å and two steps have gained under 0.03 eV.", "check_against_measurements": {"summary": "This method failed its comparison with measurements on such contacts. Against published electron barriers of 28 contacts on ZnO and β-Ga₂O₃, it was 0.57 eV off (root mean square), and 0.28 eV too low on average. The difference between two contacts was 0.75 eV off, which is worse than the 0.25 eV of predicting none, as it makes barriers vary with the metal far more than measured ones do. Compounds and interface energies are unchecked. That comparison came before the search was made to favour stoichiometric faces, and a rerun of most of its cases was still worse than predicting none. The calculated gaps of ZnO and β-Ga₂O₃ are only 2.50 and 4.19 eV, against a measured 3.35 (as quoted in Allen's thesis, University of Canterbury, 2008) and 4.88 (as quoted by Mock et al., Physical Review B 96, 245205, 2017), so hole barriers are probably too low. So these values are this method's, and aren't known to be a real contact's.", "properties": {}}, "notes": ["on this polar face the barrier is rough, as the potential's slope in the semiconductor's middle is followed in a straight line to the face", "every interface is clean and at 0 K; the search lets the outer 3 to 4 Å of each crystal mix, which for a reactive metal can take up most or all of the contact, as that may be only 11 Å thick", "the search is short and can miss the lowest arrangement, and the barriers have no image lowering or band bending", "the k-mesh is shifted to leave out the zone's centre, so states at a band's very edge aren't sampled; a negative barrier means that the Fermi level lies in the band, and its size is rough", "VASP supplied the band edges' small steps from the k-mesh to the true extrema, and the spin–orbit shift", "in choosing the cells, any more or less O than a stoichiometric face has was priced at whichever end of the semiconductor's range of chemical potentials favours it least", "the search could add or remove outer atoms, so the element that meets the contact needn't be the one that usually ends this face"], "caution": "Some of these results are doubtful; see the notes after them.", "electron_barrier_eV": -0.77, "hole_barrier_eV": 3.27, "hse06_band_gap_eV": 2.5, "interface_energy_J_per_m2": -4.42, "interface_energy_with_no_reservoir_J_per_m2": -1.25, "values_are": "means over the cells", "cells_without_a_result": 0, "barrier_standard_error_eV": 0.27, "barrier_standard_error_is": "from the 0.27 eV by which such a contact's cells usually scatter", "chemical_potentials_against_the_elements_eV": {"Zn": -1.64, "O": -1.64, "Sc": -0.59, "Ru": -1.76, "C": -0.44}, "cells": [{"contact_face": "(001)", "contact_strains_percent": [4.3, -6.4], "area_angstrom2": 72.7, "formula": "C40O72Ru10Sc42Zn63", "electron_barrier_eV": -0.77, "hole_barrier_eV": 3.27, "interface_energy_J_per_m2": -4.42, "rough_electron_barrier_at_the_opposite_face_eV": 0.2, "depth_of_the_deepest_atom_whose_bonding_differs_from_the_bulks_angstrom": 5.3, "k_mesh": [6, 2, 1], "largest_force_eV_per_angstrom": 0.216, "relaxation_settled": false, "thickest_mixed_layer_angstrom": 2.6, "contact_atoms": 92, "contact_atoms_over_3.6_angstrom_from_the_semiconductors": 50, "structure_from_the_learned_potential": {"lattice_angstrom": [[0.0, 5.61, 0.0], [-12.955, 0.0, 0.0], [0.345, 0.528, 38.727]], "species": ["C", "C", "C", "C", "C", "C", "C", "C", "C", "C", "Sc", "Sc", "Sc", "Sc", "Sc", "O", "O", "O", "O", "Sc", "Sc", "O", "O", "O", "Sc", "Sc", "Sc", "Zn", "O", "Sc", "Zn", "Zn", "Zn", "Zn", "Zn", "Zn", "Zn", "O", "O", "O", "O", "O", "O", "O", "O", "Zn", "Zn", "Zn", "Zn", "Zn", "Zn", "Zn", "Zn", "O", "O", "O", "O", "O", "O", "O", "O", "Zn", "Zn", "Zn", "Zn", "Zn", "Zn", "Zn", "Zn", "O", "O", "O", "O", "O", "O", "O", "O", "Zn", "Zn", "Zn", "Zn", "Zn", "Zn", "Zn", "Zn", "O", "O", "O", "O", "O", "O", "O", "O", "Zn", "Zn", "Zn", "Zn", "Zn", "Zn", "Zn", "Zn", "O", "O", "O", "O", "O", "O", "O", "O", "Zn", "Zn", "Zn", "Zn", "Zn", "Zn", "Zn", "Zn", "O", "O", "O", "O", "O", "O", "O", "O", "Zn", "Zn", "Zn", "Zn", "Zn", "Zn", "Zn", "Zn", "Zn", "Zn", "Zn", "Zn", "Zn", "Zn", "O", "Zn", "O", "O", "O", "O", "O", "O", "Sc", "Sc", "Sc", "Sc", "O", "O", "O", "O", "O", "O", "Sc", "O", "O", "O", "Sc", "Sc", "Sc", "Sc", "Sc", "Sc", "C", "C", "C", "C", "C", "C", "C", "C", "C", "C", "Ru", "Ru", "Ru", "Ru", "Ru", "Sc", "Sc", "Sc", "Sc", "Sc", "C", "C", "C", "C", "C", "C", "C", "C", "C", "C", "Sc", "Sc", "Sc", "Sc", "Sc", "Sc", "Sc", "Sc", "Sc", "Sc", "C", "C", "C", "C", "C", "C", "C", "C", "C", "C", "Ru", "Ru", "Ru", "Ru", "Ru", "Sc", "Sc", "Sc", "Sc", "Sc"], "cartesian_positions_angstrom": [[-9.775, 1.033, -15.608], [-8.001, 4.32, -15.64], [-5.552, 0.876, -15.665], [-7.284, 3.24, -15.612], [-4.632, 5.582, -15.466], [-10.719, 1.88, -15.306], [-12.45, 4.24, -15.142], [-0.339, 5.354, -15.113], [-2.136, 2.105, -15.09], [-3.008, 3.229, -15.113], [-2.566, 5.525, -14.536], [-5.29, 3.552, -14.496], [-12.748, 1.957, -14.162], [-7.589, 0.998, -14.287], [-10.01, 3.931, -14.254], [-6.274, 5.034, -13.35], [-8.705, 2.535, -13.261], [-8.985, 5.368, -13.117], [-6.076, 2.252, -13.077], [-2.679, 2.697, -12.792], [-12.778, 4.569, -12.762], [-11.226, 3.243, -12.81], [-12.025, 0.779, -12.434], [-0.789, 2.751, -12.378], [-10.087, 1.372, -12.405], [-7.478, 3.857, -12.263], [-5.592, 0.67, -11.91], [-2.811, 5.521, -11.761], [-6.955, 5.319, -10.858], [-12.855, 1.829, -10.686], [-4.28, 4.194, -10.148], [-3.327, 1.708, -10.115], [-1.149, 4.76, -10.084], [-11.272, 4.529, -10.005], [-8.756, 5.186, -9.974], [-9.701, 2.224, -9.879], [-6.834, 2.367, -9.888], [0.0, 1.847, -8.547], [-4.803, 4.598, -8.253], [-3.228, 1.805, -8.156], [-1.568, 4.641, -8.164], [-8.134, 4.75, -8.104], [-6.509, 1.9, -8.032], [-11.339, 4.704, -7.996], [-9.731, 1.943, -7.938], [-6.423, 5.577, -7.61], [-1.581, 2.751, -7.605], [-0.004, 0.073, -7.532], [-3.217, 5.536, -7.522], [-11.451, 2.807, -7.513], [-4.831, 2.768, -7.476], [-9.738, 0.048, -7.378], [-8.108, 2.909, -7.386], [-9.72, 0.018, -5.442], [-11.388, 2.807, -5.558], [-6.447, -0.003, -5.612], [-8.088, 2.827, -5.456], [-3.23, -0.021, -5.565], [-4.836, 2.796, -5.531], [-0.025, 0.025, -5.572], [-1.61, 2.786, -5.628], [-11.363, 4.679, -4.903], [-0.025, 1.867, -4.882], [-8.06, 4.718, -4.884], [-9.744, 1.912, -4.889], [-4.859, 4.67, -4.899], [-6.464, 1.847, -4.903], [-1.616, 4.644, -4.916], [-3.216, 1.849, -4.91], [-11.336, 4.675, -2.929], [0.0, 1.87, -2.929], [-8.097, 4.675, -2.929], [-9.716, 1.87, -2.929], [-4.858, 4.675, -2.929], [-6.478, 1.87, -2.929], [-1.619, 4.675, -2.929], [-3.239, 1.87, -2.929], [-9.716, 0.0, -2.296], [-11.336, 2.805, -2.296], [-6.478, 0.0, -2.296], [-8.097, 2.805, -2.296], [-3.239, 0.0, -2.296], [-4.858, 2.805, -2.296], [0.0, 0.0, -2.296], [-1.619, 2.805, -2.296], [-9.716, 0.0, -0.316], [-11.336, 2.805, -0.316], [-6.478, 0.0, -0.316], [-8.097, 2.805, -0.316], [-3.239, 0.0, -0.316], [-4.858, 2.805, -0.316], [0.0, 0.0, -0.316], [-1.619, 2.805, -0.316], [-11.336, 4.675, 0.316], [0.0, 1.87, 0.316], [-8.097, 4.675, 0.316], [-9.716, 1.87, 0.316], [-4.858, 4.675, 0.316], [-6.478, 1.87, 0.316], [-1.619, 4.675, 0.316], [-3.239, 1.87, 0.316], [-11.336, 4.675, 2.296], [0.0, 1.87, 2.296], [-8.097, 4.675, 2.296], [-9.716, 1.87, 2.296], [-4.858, 4.675, 2.296], [-6.478, 1.87, 2.296], [-1.619, 4.675, 2.296], [-3.239, 1.87, 2.296], [-9.716, 0.0, 2.929], [-11.336, 2.805, 2.929], [-6.478, 0.0, 2.929], [-8.097, 2.805, 2.929], [-3.239, 0.0, 2.929], [-4.858, 2.805, 2.929], [0.0, 0.0, 2.929], [-1.619, 2.805, 2.929], [-9.754, 0.062, 4.912], [-11.366, 2.845, 4.959], [-6.473, 0.008, 4.894], [-8.021, 2.846, 4.898], [-3.262, -0.039, 4.979], [-4.823, 2.782, 4.893], [-0.026, 0.042, 4.976], [-1.581, 2.759, 5.021], [-11.339, 4.725, 5.57], [0.057, 1.874, 5.807], [-8.161, 4.702, 5.552], [-9.657, 1.951, 5.482], [-4.919, 4.631, 5.658], [-6.435, 1.895, 5.666], [-1.617, 4.652, 5.282], [-3.237, 1.84, 5.368], [-5.218, 7.298, 8.142], [-9.445, 0.192, 7.787], [-6.942, 5.747, 7.389], [-7.82, 3.283, 7.831], [-5.138, 4.342, 8.014], [-11.396, 2.836, 7.787], [-9.538, 2.219, 7.506], [-12.727, 0.55, 8.126], [-6.345, 2.871, 9.323], [-11.228, 4.837, 7.605], [-8.694, 5.94, 9.561], [-3.31, 2.003, 8.686], [-1.198, 5.215, 9.032], [-3.929, 4.684, 9.408], [-2.149, 3.553, 9.528], [-7.52, 1.66, 10.687], [-2.716, 0.668, 10.134], [-9.772, 4.999, 10.956], [-1.232, 2.147, 10.79], [-11.636, 4.172, 11.343], [-11.007, 1.018, 11.531], [-5.865, 5.331, 11.71], [-3.722, 1.892, 11.502], [-8.45, 0.362, 12.102], [-4.807, 3.742, 11.031], [-6.228, 2.604, 12.004], [-8.783, 3.162, 11.575], [-2.685, 4.44, 11.435], [-12.394, 2.443, 11.625], [-7.32, 4.257, 12.83], [-9.67, 1.769, 12.987], [-2.313, 2.979, 12.764], [-4.998, 1.164, 12.884], [-12.266, 5.321, 12.955], [0.003, 3.1, 13.853], [-5.178, 4.192, 14.287], [-12.152, 1.955, 13.921], [-10.377, 5.249, 14.081], [-2.552, 0.908, 14.043], [-4.256, 3.326, 13.981], [-7.69, 2.003, 14.298], [-1.716, 5.525, 14.11], [-6.97, 0.93, 14.317], [-9.458, 4.345, 14.296], [-3.331, 2.167, 15.555], [-0.804, 4.309, 15.45], [-8.472, 3.318, 15.58], [-6.177, 5.226, 15.559], [-11.385, 0.777, 15.57], [-3.44, 4.955, 15.639], [-0.846, 1.549, 15.592], [-8.748, 0.46, 15.787], [-5.925, 2.467, 15.772], [-11.221, 3.539, 15.587], [-4.232, 3.196, 17.201], [-1.72, 5.424, 17.16], [-9.524, 4.27, 17.23], [-6.917, 0.879, 17.215], [-12.132, 2.004, 17.213], [-2.522, 0.978, 17.182], [0.039, 3.186, 17.168], [-7.753, 2.059, 17.216], [-5.156, 4.28, 17.212], [-10.426, 5.359, 17.225], [-4.707, 0.888, 17.937], [-2.109, 3.196, 17.949], [-9.959, 2.064, 17.965], [-7.338, 4.28, 17.982], [-12.544, 5.383, 17.969], [-2.104, 0.399, 19.453], [-12.534, 2.582, 19.481], [-7.338, 1.477, 19.394], [-4.701, 3.695, 19.423], [-9.972, 4.864, 19.472], [-2.502, 3.774, 20.222], [0.028, 0.354, 20.302], [-7.763, 4.873, 20.16], [-5.128, 1.497, 20.149], [-10.42, 2.565, 20.225], [-4.234, 0.394, 20.162], [-1.714, 2.613, 20.26], [-9.519, 1.478, 20.196], [-6.922, 3.699, 20.154], [-12.15, 4.795, 20.282], [-3.308, 4.952, 21.81], [-0.822, 1.507, 21.955], [-8.477, 0.522, 21.824], [-6.169, 2.473, 21.774], [-11.381, 3.575, 21.916], [-3.417, 2.21, 21.822], [-0.867, 4.256, 21.985], [-8.734, 3.283, 21.636], [-5.935, 5.314, 21.56], [-11.238, 0.729, 21.9]]}, "structure_relaxed_in_r2scan": {"lattice_angstrom": [[0.0, 5.61, 0.0], [-12.955, 0.0, 0.0], [0.522, -0.142, 38.749]], "species": ["C", "C", "C", "C", "C", "C", "C", "C", "C", "C", "Sc", "Sc", "Sc", "Sc", "Sc", "O", "O", "O", "O", "Sc", "Sc", "O", "O", "O", "Sc", "Sc", "Sc", "Zn", "O", "Sc", "Zn", "Zn", "Zn", "Zn", "Zn", "Zn", "Zn", "O", "O", "O", "O", "O", "O", "O", "O", "Zn", "Zn", "Zn", "Zn", "Zn", "Zn", "Zn", "Zn", "O", "O", "O", "O", "O", "O", "O", "O", "Zn", "Zn", "Zn", "Zn", "Zn", "Zn", "Zn", "Zn", "O", "O", "O", "O", "O", "O", "O", "O", "Zn", "Zn", "Zn", "Zn", "Zn", "Zn", "Zn", "Zn", "O", "O", "O", "O", "O", "O", "O", "O", "Zn", "Zn", "Zn", "Zn", "Zn", "Zn", "Zn", "Zn", "O", "O", "O", "O", "O", "O", "O", "O", "Zn", "Zn", "Zn", "Zn", "Zn", "Zn", "Zn", "Zn", "O", "O", "O", "O", "O", "O", "O", "O", "Zn", "Zn", "Zn", "Zn", "Zn", "Zn", "Zn", "Zn", "Zn", "Zn", "Zn", "Zn", "Zn", "Zn", "O", "Zn", "O", "O", "O", "O", "O", "O", "Sc", "Sc", "Sc", "Sc", "O", "O", "O", "O", "O", "O", "Sc", "O", "O", "O", "Sc", "Sc", "Sc", "Sc", "Sc", "Sc", "C", "C", "C", "C", "C", "C", "C", "C", "C", "C", "Ru", "Ru", "Ru", "Ru", "Ru", "Sc", "Sc", "Sc", "Sc", "Sc", "C", "C", "C", "C", "C", "C", "C", "C", "C", "C", "Sc", "Sc", "Sc", "Sc", "Sc", "Sc", "Sc", "Sc", "Sc", "Sc", "C", "C", "C", "C", "C", "C", "C", "C", "C", "C", "Ru", "Ru", "Ru", "Ru", "Ru", "Sc", "Sc", "Sc", "Sc", "Sc"], "cartesian_positions_angstrom": [[-9.79, 1.054, -15.363], [-8.024, 4.357, -15.611], [-5.518, 0.974, -15.615], [-7.246, 3.312, -15.532], [-4.629, 5.655, -15.388], [-10.69, 2.011, -15.448], [-12.457, 4.331, -15.132], [-0.351, 5.441, -15.067], [-2.112, 2.186, -15.06], [-2.964, 3.312, -15.076], [-2.574, 5.588, -14.474], [-5.276, 3.621, -14.447], [-12.748, 1.968, -14.121], [-7.616, 1.048, -14.271], [-9.95, 4.08, -14.202], [-6.292, 5.089, -13.311], [-8.688, 2.611, -13.218], [-8.91, 5.396, -12.975], [-6.075, 2.315, -13.071], [-2.651, 2.754, -12.749], [-12.764, 4.613, -12.797], [-11.214, 3.225, -12.883], [-11.956, 0.792, -12.404], [-0.764, 2.781, -12.348], [-10.02, 1.431, -12.349], [-7.421, 3.847, -12.216], [-5.526, 0.731, -11.957], [-2.839, 5.546, -11.626], [-6.632, 5.156, -10.697], [-12.737, 1.872, -10.721], [-4.84, 4.122, -10.172], [-3.573, 1.825, -10.083], [-1.029, 4.819, -10.114], [-11.166, 4.356, -10.032], [-8.601, 5.164, -9.919], [-9.589, 2.175, -9.835], [-6.844, 2.175, -9.859], [-0.0, 1.85, -8.543], [-4.845, 4.603, -8.195], [-3.254, 1.824, -8.152], [-1.55, 4.646, -8.207], [-8.116, 4.748, -8.021], [-6.523, 1.888, -7.956], [-11.321, 4.693, -8.017], [-9.733, 1.934, -7.884], [-6.419, 5.582, -7.532], [-1.589, 2.756, -7.656], [0.017, 0.065, -7.563], [-3.213, 5.529, -7.6], [-11.451, 2.8, -7.532], [-4.844, 2.777, -7.446], [-9.743, 0.041, -7.38], [-8.114, 2.9, -7.363], [-9.734, 0.012, -5.426], [-11.402, 2.804, -5.548], [-6.441, -0.008, -5.534], [-8.097, 2.828, -5.417], [-3.219, -0.024, -5.596], [-4.829, 2.794, -5.49], [-0.023, 0.021, -5.585], [-1.611, 2.787, -5.648], [-11.372, 4.674, -4.912], [-0.037, 1.864, -4.894], [-8.073, 4.72, -4.884], [-9.756, 1.909, -4.9], [-4.831, 4.675, -4.903], [-6.467, 1.858, -4.901], [-1.617, 4.643, -4.94], [-3.205, 1.837, -4.927], [-11.336, 4.675, -2.929], [0.0, 1.87, -2.929], [-8.097, 4.675, -2.929], [-9.716, 1.87, -2.929], [-4.858, 4.675, -2.929], [-6.478, 1.87, -2.929], [-1.619, 4.675, -2.929], [-3.239, 1.87, -2.929], [-9.716, 0.0, -2.296], [-11.336, 2.805, -2.296], [-6.478, 0.0, -2.296], [-8.097, 2.805, -2.296], [-3.239, 0.0, -2.296], [-4.858, 2.805, -2.296], [0.0, 0.0, -2.296], [-1.619, 2.805, -2.296], [-9.716, 0.0, -0.316], [-11.336, 2.805, -0.316], [-6.478, 0.0, -0.316], [-8.097, 2.805, -0.316], [-3.239, 0.0, -0.316], [-4.858, 2.805, -0.316], [0.0, 0.0, -0.316], [-1.619, 2.805, -0.316], [-11.336, 4.675, 0.316], [0.0, 1.87, 0.316], [-8.097, 4.675, 0.316], [-9.716, 1.87, 0.316], [-4.858, 4.675, 0.316], [-6.478, 1.87, 0.316], [-1.619, 4.675, 0.316], [-3.239, 1.87, 0.316], [-11.336, 4.675, 2.296], [0.0, 1.87, 2.296], [-8.097, 4.675, 2.296], [-9.716, 1.87, 2.296], [-4.858, 4.675, 2.296], [-6.478, 1.87, 2.296], [-1.619, 4.675, 2.296], [-3.239, 1.87, 2.296], [-9.716, 0.0, 2.929], [-11.336, 2.805, 2.929], [-6.478, 0.0, 2.929], [-8.097, 2.805, 2.929], [-3.239, 0.0, 2.929], [-4.858, 2.805, 2.929], [0.0, 0.0, 2.929], [-1.619, 2.805, 2.929], [-9.741, -0.003, 4.916], [-11.332, 2.773, 4.972], [-6.482, -0.013, 4.878], [-8.058, 2.827, 4.898], [-3.233, 0.108, 4.906], [-4.924, 2.759, 4.861], [-0.023, -0.028, 4.988], [-1.564, 2.789, 4.989], [-11.328, 4.658, 5.582], [0.027, 1.825, 5.666], [-8.103, 4.669, 5.654], [-9.633, 1.875, 5.541], [-4.857, 4.655, 5.449], [-6.475, 1.815, 5.649], [-1.702, 4.676, 5.433], [-3.279, 1.977, 5.525], [-5.085, 6.977, 8.224], [-9.453, -0.032, 7.828], [-6.929, 5.263, 7.767], [-7.53, 2.666, 7.853], [-4.571, 4.416, 7.77], [-11.366, 2.59, 7.839], [-9.488, 1.978, 7.569], [-12.644, 0.296, 8.236], [-6.294, 2.324, 9.52], [-11.214, 4.592, 7.625], [-8.509, 5.434, 9.535], [-3.318, 1.684, 9.026], [-1.039, 4.932, 9.161], [-3.777, 4.348, 9.423], [-2.001, 3.208, 9.595], [-7.397, 1.14, 10.863], [-2.578, 0.286, 10.331], [-9.624, 4.463, 10.984], [-1.132, 1.791, 10.911], [-11.408, 3.549, 11.448], [-10.873, 0.418, 11.596], [-5.713, 4.74, 11.758], [-3.566, 1.425, 11.745], [-8.34, -0.201, 12.147], [-4.772, 3.132, 10.905], [-6.066, 2.039, 12.111], [-8.623, 2.622, 11.66], [-2.619, 3.988, 11.443], [-12.26, 1.863, 11.742], [-7.178, 3.721, 12.912], [-9.595, 1.263, 13.074], [-2.129, 2.64, 12.827], [-4.866, 0.546, 12.976], [-12.124, 4.693, 13.064], [0.156, 2.552, 13.95], [-4.982, 3.63, 14.339], [-11.952, 1.416, 13.996], [-10.192, 4.708, 14.247], [-2.338, 0.274, 14.207], [-4.106, 2.681, 14.188], [-7.589, 1.367, 14.367], [-1.478, 4.924, 13.997], [-6.783, 0.347, 14.358], [-9.325, 3.729, 14.3], [-3.159, 1.492, 15.574], [-0.604, 3.729, 15.588], [-8.385, 2.638, 15.649], [-5.937, 4.703, 15.639], [-11.196, 0.228, 15.652], [-3.239, 4.327, 15.689], [-0.652, 0.969, 15.633], [-8.55, -0.183, 15.818], [-5.802, 1.918, 15.787], [-11.044, 2.964, 15.662], [-4.088, 2.562, 17.252], [-1.519, 4.84, 17.235], [-9.362, 3.653, 17.311], [-6.727, 0.294, 17.287], [-11.942, 1.421, 17.284], [-2.348, 0.374, 17.246], [0.196, 2.578, 17.258], [-7.595, 1.452, 17.291], [-4.971, 3.686, 17.265], [-10.224, 4.781, 17.298], [-4.528, 0.314, 18.012], [-1.944, 2.608, 18.021], [-9.782, 1.443, 18.062], [-7.168, 3.683, 18.044], [-12.355, 4.779, 18.059], [-1.933, -0.183, 19.527], [-12.351, 1.977, 19.572], [-7.165, 0.875, 19.485], [-4.528, 3.12, 19.484], [-9.792, 4.239, 19.545], [-2.35, 3.173, 20.297], [0.185, -0.251, 20.394], [-7.597, 4.26, 20.256], [-4.947, 0.911, 20.234], [-10.225, 1.977, 20.33], [-4.072, -0.211, 20.246], [-1.526, 2.03, 20.34], [-9.356, 0.853, 20.298], [-6.731, 3.101, 20.243], [-11.964, 4.194, 20.374], [-3.115, 4.387, 21.88], [-0.681, 0.891, 22.03], [-8.372, -0.173, 21.906], [-5.918, 1.917, 21.864], [-11.176, 3.004, 22.036], [-3.25, 1.652, 21.895], [-0.697, 3.662, 22.018], [-8.522, 2.614, 21.762], [-5.774, 4.748, 21.675], [-11.044, 0.136, 21.967]]}}], "notes_on_the_results": {"notes": ["in cell 1 one or more of the contact's atoms have at least four O neighbours, as in their oxide, which the mixed layer's thickness can miss; the barrier is that of this reacted interface", "in cell 1 the two interfaces together hold much more O than the semiconductor's formula gives, as the search could add and remove atoms; a real contact with less O to draw on could have another barrier", "the relaxation of cell 1 stopped before it had settled, so those values aren't a fully relaxed interface's", "at electron barriers under 0.37 eV the Fermi level is inside r²SCAN's own conduction band, whose electrons may hold the barrier up", "in its cell the two crystals have mixed, so the interface isn't abrupt: the barrier there is that of the mixed layer found, and not of the contact's own crystal and face, and the interface energy includes the heat of that reaction, as far as this thin cell and short search let it go", "the search could add or remove atoms at the chemical potentials given, as if from a reservoir, and the interface energy includes what that gained; had the two crystals been their only source, with pure elements left over, the same cells would give −1.25 J/m², or less if those elements reacted in turn"]}, "run_times": ["structure search with the learned potential PET-MAD (227 atoms): 1,502 s on 16 vCPUs (AMD EPYC).", "r²SCAN relaxation in our DFT code (227 atoms): 1,201 s on 16 vCPUs (AMD EPYC).", "r²SCAN single point in our DFT code (227 atoms): 1,219 s on 16 vCPUs (AMD EPYC)."]}